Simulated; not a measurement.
{"formula": "Zn2SeS", "space_group": "R3m", "property": "point defect", "of": {"defect": "F on S's site"}, "method": {"name": "r²SCAN supercell at one k-point, searched from several starting structures in PBEsol, corrected for its size, and set against HSE06's band edges", "program": "VASP 6.6.1, with our DFT code for the band edges and the permittivity, and pydefect 0.10.1 for the correction", "known_error": "Twenty donors' levels were 0.15 eV from measured ones on average, but the seven deeper than 0.1 eV were 0.4 off and the worst 1.4; formation energies were 0.5 eV off for Schottky and Frenkel pairs, nearly all in halides, and a like calculation of neutral oxygen vacancies was 0.8 eV off."}, "notes": ["Charges from +1 to −1 were calculated, in a supercell of 48 atoms whose images lie 10.3 Å apart. There, at one mean-value k-point, away from Γ, VASP relaxed ten defect structures with PBEsol, and then, with r²SCAN, the best at each charge that the defect held. A relaxation stops, often at its first step in the second functional, once it is predicted to gain under 4 meV more in the first or 8 meV in the second, and that gain is counted. One that runs out of steps may have up to 50 meV left. The size correction (after Kumagai and Oba) uses a static permittivity of 9.0 to 9.1 by axis.", "The remaining notes are on the crystal's structure and ground state.", "The gap in r²SCAN is typically 20 to 30% too narrow, by our tests."], "caution": "Some of these results are doubtful; see the notes after them.", "structure": {"cell": {"a": 3.908, "c": 19.163}, "sites": [["Zn", "3a", 0, 0, 0], ["Zn", "3a", 0, 0, 0.4926], ["Se", "3a", 0, 0, 0.6207], ["S", "3a", 0, 0, 0.1216]], "relaxed_in": "r²SCAN", "starting_structure": "a calculated one from the Materials Project"}, "values": {"host_band_gap_eV": 2.61, "stable_charges": [1, -1], "transition_levels": [{"charges": "+1/-1", "above_valence_band_eV": 1.98, "below_conduction_band_eV": 0.63}], "formation_energy_with_fermi_level_at_valence_band_top_eV": {"+1": -0.26, "-1": 3.7}, "formation_energy_with_fermi_level_in_mid_gap_eV": 1.04, "growth_for_these_energies": {"favours_the_defect": "most", "chemical_potentials_from_elements_at_0_K_eV": {"F": -3.89, "S": -1.96}, "in_equilibrium_with": ["the phases into which the crystal would decompose, in its place", "elemental Zn", "solid ZnSe from the Materials Project", "solid ZnF₂ from the Materials Project"]}}, "ground_state": {"method": "r²SCAN", "program": "our DFT code", "energy_above_hull_meV_per_atom": 13, "magnetic_order": "none"}, "notes_on_the_results": {"notes": ["Aligned by the mean electrostatic potential, HSE06's valence-band top lies 0.36 eV below r²SCAN's, and its conduction-band bottom 0.21 eV above r²SCAN's, whose gap is 2.04 eV with the supercell's settings. Unless it is said below, a deep level stays put while those edges move, so its depth changes by that edge's shift.", "The level (+1/−1) takes more than one electron at once (negative U), and there the charge 0 lies 0.39 eV higher with its electron self-trapped (and its self-interaction taken out).", "At a charge of +1, it has 2 Zn at 2.04 Å, where S had 4 Zn at 2.33 to 2.37 Å (of which 2 Zn are now 3.00 to 3.47 Å away), and lies 0.6 Å off the site. At a charge of −1, it has 2 Zn at 2.01 Å, where S had 4 Zn at 2.33 to 2.37 Å (of which 2 Zn are now 2.68 to 3.05 Å away), and lies 1.1 Å off the site, and 2 Zn atoms have moved 0.6 to 0.7 Å towards the defect's site.", "These energies put the crystal 13 meV per atom above its competing phases of other formulas, which is within the functional's error, so it is taken as level with them, which narrows the chemical potentials' range or fixes them.", "The following capture's numbers are only for information, and aren't settled, since one of its two states is never stable. At a charge of 0 the defect can capture a hole from the valence-band top, which frees 2.37 eV. The atoms then move, by 6.0 amu^½ Å in mass-weighted distance, and give 0.89 eV to phonons, so the emission peaks at 1.48 eV. Of that relaxation, 0.13 eV is the correction for the cell's size, mostly for the ions' polarisation beyond it. The motion and its forces are only those within the cell. By the forces that set off that motion, the phonons' mean energy is 22 meV, and so the Huang–Rhys factor is 40. That makes the band 0.33 eV wide at half its height in the cold, and 0.52 eV at 300 K. The two states' parabolas cross 0.61 eV up, which is the classical barrier to capture without light. Any error in HSE06's gap passes into these energies. This capture is at the level (+1/0), 2.37 eV above the valence-band top and 0.25 eV below the conduction-band bottom. That isn't among the levels above, since the state at a charge of 0 misses being stable by 0.39 eV where it comes nearest. In that state the electron traps itself. 38% of its orbital is on one Zn, with 16% in all on two S, 7% on one F and 6% on one Se nearby. The Zn's 2 bonds to S, of 2.28 Å, lengthen by between 0.14 and 0.17 Å, and its bond to Se, of 2.38 Å, lengthens by 0.18 Å. The Zn moves 0.62 Å relative to those neighbours.", "With the Fermi level at the valence-band top, the formation energy is 2.10 eV at a charge of 0. By these runs that charge is never stable.", "F₂ is taken as no richer than at 1000 K and 1 bar, and all else is at 0 K. With the Fermi level less than 0.26 eV above the valence-band top its energy is below zero, so it would form until it had pushed the Fermi level back.", "Only the nearest neighbours are listed, so longer bonds may be left out. HSE06 often makes so wide a gap too narrow, by a few tenths of an eV or, in the widest, by over 2 eV, so levels may lie further from one edge or both than is given, and one just inside the true gap may be missed. The edges' error also passes into the formation energies of charged states, and of those with a shallow or localised carrier.", "Another form of this crystal is 3 meV per atom lower, so this one may be unstable to a distortion that this supercell can't hold."]}, "run_times": {"this_property": ["Our DFT code, r²SCAN single point (4 atoms, 108 k-points): 5 s on 4 vCPUs (AMD EPYC).", "Our DFT code, HSE06 single point (4 atoms, 108 k-points): 12 s on 16 vCPUs (AMD EPYC).", "Our DFT code, r²SCAN single point with band energies (4 atoms, 256 k-points, bands at 4 k-points): 6 s on 4 vCPUs (AMD EPYC).", "Our DFT code, r²SCAN DFPT Γ-point phonons, permittivity and Born charges with their ground state (4 atoms, 196 k-points, further k-points of its own for the field's response): 41 s on 4 vCPUs (AMD EPYC).", "pydefect, finite-size charge corrections, 12 runs: 2 to 3 s each on 4 vCPUs (AMD EPYC), summing to 33 s.", "Its runs, timed or not, include those on the perfect crystal, and any on an element, but not those behind its hull of competing phases."]}}